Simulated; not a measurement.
{"formula": "Sc2Rh5GeB2", "space_group": "P4/mbm", "property": "Seebeck coefficient against doping and temperature", "of": {"carriers": "electrons"}, "method": {"name": "Boltzmann equation at a constant relaxation time, on r²SCAN's bands with spin–orbit coupling", "program": "The DFT code and BoltzTraP2 26.3.1", "known_error": "In our tests on six undoped semimetals at 300 K, it had the wrong sign in four, and missed the measured coefficients by 9 to 177 μV/K. In later tests with the DFT code on ScAs and WSi₂, whose bands overlap by over 1 eV, it had the right signs, and missed their small coefficients by up to 7 μV/K. Our only test on a doped crystal whose bands overlap by over 0.1 eV in r²SCAN was Cu₃SbSe₄, which is really a semiconductor, and there it missed measured coefficients by up to 340 μV/K. Our checks add no k-points between the lines that a note describes, so a value can occasionally be off by several times what they show, above all where many bands cross near an edge, as in a supercell."}, "notes": ["Each mass is that of one parabolic band with as many electrons and the same conductivity or Seebeck coefficient. Those are of the electrons alone, and count the undoped crystal's own among them.", "The values without an axis are for grains of all orientations side by side.", "While one sign of carrier conducts, the coefficient depends on how the relaxation time changes with energy, and not on its length. The second set of values has scattering in proportion to the density of states, which in doped crystals missed measurements by more, nearly always falling short, and sometimes had the wrong sign. Among undoped semimetals it had the measured sign in CoSi, NbP, NbAs, TaAs and ScAs, but on r²SCAN's bands not in Fe₂VAl.", "Doping only moves the Fermi level in the static crystal's bands, which is crude at 10²¹ per cm³. Phonon drag and polarons are left out, and whether the crystal can be so doped or so heated isn't calculated."], "caution": "Some of these results are doubtful; see the notes after them.", "values": {"net_doping_per_cm3": [1e+18, 1e+19, 1e+20, 1e+21], "seebeck_coefficient_microvolt_per_K": {"300 K": [-12, -12, -12, -12], "600 K": [-24, -24, -24, -23], "900 K": [-33, -33, -33, -33]}, "seebeck_coefficient_with_scattering_by_density_of_states_microvolt_per_K": {"300 K": [0, 0, 0, -3], "600 K": [-7, -7, -7, -5], "900 K": [-15, -15, -14, -9]}, "seebeck_coefficient_by_axis_microvolt_per_K": {"a": {"300 K": [-11, -10, -10, -8], "600 K": [-24, -24, -24, -24], "900 K": [-36, -36, -37, -42]}, "c": {"300 K": [-13, -13, -13, -12], "600 K": [-24, -24, -24, -23], "900 K": [-33, -33, -33, -31]}}, "conductivity_over_relaxation_time_1e18_per_ohm_m_s": {"300 K": [170, 170, 170, 190], "600 K": [170, 170, 170, 190], "900 K": [170, 170, 170, 190]}, "conductivity_over_relaxation_time_by_axis_1e18_per_ohm_m_s": {"a": {"300 K": [48, 48, 49, 52], "600 K": [48, 48, 48, 52], "900 K": [48, 49, 49, 54]}, "c": {"300 K": [420, 420, 420, 470], "600 K": [420, 420, 420, 460], "900 K": [420, 420, 420, 460]}}, "undoped_seebeck_coefficient_microvolt_per_K": {"300 K": -12, "600 K": -24, "900 K": -33}, "undoped_seebeck_coefficient_with_scattering_by_density_of_states_microvolt_per_K": {"300 K": 0, "600 K": -7, "900 K": -15}, "undoped_seebeck_coefficient_by_axis_microvolt_per_K": {"a": {"300 K": -11, "600 K": -24, "900 K": -36}, "c": {"300 K": -13, "600 K": -24, "900 K": -33}}, "undoped_conductivity_over_relaxation_time_1e18_per_ohm_m_s": {"300 K": 170, "600 K": 170, "900 K": 170}, "undoped_conductivity_over_relaxation_time_by_axis_1e18_per_ohm_m_s": {"a": {"300 K": 48, "600 K": 48, "900 K": 48}, "c": {"300 K": 420, "600 K": 420, "900 K": 420}}, "undoped_carriers_of_each_sign_per_cm3": {"300 K": 5e+21, "600 K": 5e+21, "900 K": 5.1e+21}, "fermi_level_above_the_conduction_band_bottom_eV": {"300 K": [0.6, 0.6, 0.61, 0.67], "600 K": [0.6, 0.6, 0.6, 0.66], "900 K": [0.59, 0.59, 0.6, 0.66]}, "conductivity_mass_in_electron_masses": {"300 K": [1.1, 1.1, 1.1, 1.1], "600 K": [1.1, 1.1, 1.1, 1.1], "900 K": [1.1, 1.1, 1.1, 1.1]}, "seebeck_mass_in_electron_masses": {"300 K": [1.4, 1.4, 1.4, 1.4], "600 K": [1.3, 1.3, 1.3, 1.4], "900 K": [1.3, 1.3, 1.3, 1.3]}, "highest_power_factor_over_relaxation_time_1e10_W_per_m_K2_s": {"300 K": 2.7, "600 K": 10, "900 K": 20}, "doping_at_that_power_factor_per_cm3": {"300 K": 4e+20, "600 K": 1e+21, "900 K": 1e+21}, "seebeck_coefficient_at_that_power_factor_microvolt_per_K": {"300 K": -12, "600 K": -23, "900 K": -33}, "overlap_of_these_bands_eV": 1.53}, "structure": {"cell": {"a": 9.141, "c": 3.144}, "sites": [["Sc", "4g", 0.1742, 0.6742, 0], ["Rh", "2c", 0, 0.5, 0.5], ["Rh", "8j", 0.0717, 0.2152, 0.5], ["Ge", "2a", 0, 0, 0], ["B", "4g", 0.3761, 0.8761, 0]], "relaxed_in": "r²SCAN", "starting_structure": "a calculated one from the Materials Cloud three-dimensional crystals database, as copied in the data set Massive Atomic Diversity"}, "ground_state": {"method": "r²SCAN", "program": "dft", "energy_above_hull_meV_per_atom": 0, "magnetic_order": "none"}, "notes_on_the_results": {"notes": ["The undoped crystal's own electrons and holes change the coefficient by 10 μV/K or more up to 10²¹ per cm³ at 300 K, up to 10²¹ at 600 K and up to 10²¹ at 900 K, and the second set's often at heavier doping and lower temperature too. Those values hang on the overlap, and on giving electrons and holes the same relaxation time. r²SCAN can close a real gap. HSE06 gives these bands no gap.", "The bands have an overlap of 1.53 eV, against an overlap of 1.47 eV without spin–orbit coupling. A narrow gap or an overlap can change much with the method, and these results with it.", "Within 0.3 eV of their bottom, the conduction bands have minima at a point near k = (0.5, 0.21, 0.48) (4 valleys). Here k is in the reciprocal axes of the conventional cell. Valleys with a barrier of under 15 meV between them count as one. Where two bands cross, the interpolation can make the crossing look like a valley.", "The sums count the calculated bands' states within 1.2 eV of the band edges, with BoltzTraP2's limit on the Fermi function's argument (fd._FD_XMAX) set to 60. For the second set, our script finds the mean squared velocity at each energy in bins of 0.005 meV, on up to eight randomly shifted k-meshes.", "BoltzTraP2 interpolated the bands from 1,636 k-points that symmetry leaves distinct, and misses further points in and around the overlap by about 2 meV. The crystal's lattice planes lie up to 9.1 Å apart, so each k-point near a band edge was put on a line of 12 across the zone, at right angles to those planes. As a check, the sums were repeated with lines of half as many, and on a coarser mesh of the interpolated bands, each time with other random shifts. That changes the given tables of Seebeck coefficients and conductivities by 2% or less, with a coefficient's size taken as at least 86 μV/K and at most 500.", "If the real crystal has a gap, even HSE06 may leave it too narrow or closed, since the structure was relaxed without one, which can move the bonds that set it.", "The undoped values hang on the overlap, and the coefficient above all on the assumption that electrons and holes have the same relaxation time.", "The highest power factor is sought among the dopings of 10¹⁷ to 10²¹ per cm³ that give the coefficient the carriers' own sign, and leave the Fermi level within 0.5 eV of the overlap. At 600 and 900 K it is still rising at one of those limits. At 300, 600 and 900 K its coefficient is under 100 μV/K in size, so the carriers' own conduction of heat would leave a poor thermoelectric."]}, "run_times": {"this_property": ["r²SCAN+SOC single point with band energies, 6 runs (20 atoms, 224 k-points): from 39 s (bands at 27 k-points) to 1.9 min (bands at 128 k-points) on 16 vCPUs (AMD EPYC), summing to 9.0 min.", "r²SCAN+SOC single point with band energies, 7 runs (20 atoms, 224 k-points): from 98 s (bands at 143 k-points) to 3.1 min (bands at 142 k-points) on 16 vCPUs (Intel Xeon), summing to 14 min.", "BoltzTraP2, band interpolation and Boltzmann transport, 3 runs (20 atoms, 30 bands): from 64 s (1,297 irreducible k-points) to 1.8 min (1,636 irreducible k-points) on 4 vCPUs (AMD EPYC), summing to 4.0 min.", "BoltzTraP2, band interpolation and search for valleys (20 atoms, 30 bands, 647 irreducible k-points): 11 s on 4 vCPUs (Intel Xeon).", "Together these used 6.5 vCPU-hours."]}}